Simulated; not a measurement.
{"formula": "Cr3C2", "space_group": "Pnma", "property": "Bader charges", "method": {"name": "r²SCAN, with Bader's analysis of the density", "program": "our DFT code", "known_error": "In our tests on over 100 crystals, our DFT code's and VASP's mean charges of an element differed by 0.01 e in the median, and by about 0.3 e at most, in perchlorates, where our DFT code's match a calculation with all the electrons."}, "notes": ["Sites are numbered by element in the order of the structure's list, and are given only where an element's atoms differ by 0.05 e or more.", "A Bader charge is not an oxidation state: in a salt it's usually smaller, and in an alloy it also counts how the atoms share the space.", "Our own script averages the atoms' charges, and gives any maximum of the density on a bond between two like atoms of a non-metal or metalloid to those atoms.", "Electrons between the atoms, as in an electride, count as an atom's unless the density has a maximum there.", "The remaining notes are on the crystal's structure and ground state.", "r²SCAN can give a metal moments that are too large, or that the real one lacks, and can choose the wrong order."], "caution": "The crystal's structure or ground state is in some doubt; see the notes after the results.", "structure": {"cell": {"a": 5.543, "b": 2.795, "c": 11.504}, "sites": [["Cr", "4c", 0.0233, 0.25, 0.0971], ["Cr", "4c", 0.181, 0.25, 0.7269], ["Cr", "4c", 0.3674, 0.25, 0.9303], ["C", "4c", 0.0982, 0.25, 0.294], ["C", "4c", 0.2338, 0.25, 0.5461]], "relaxed_in": "r²SCAN", "starting_structure": "a measured one from the Crystallography Open Database"}, "values": {"mean_charges_e": {"Cr": 1.0, "C": -1.51}, "charges_of_unlike_sites_e": {"Cr1": 0.93, "Cr2": 1.06, "Cr3": 1.03}, "mean_basin_volumes_Å3": {"Cr": 8.5, "C": 9.5}}, "ground_state": {"method": "r²SCAN", "program": "our DFT code", "energy_above_hull_meV_per_atom": 0, "magnetic_order": "antiferromagnetic"}, "notes_on_the_results": {"notes": ["The remaining notes are on the crystal's structure and ground state.", "Learned potentials relaxed some other structures of this formula and put them higher, and DFT didn't calculate them, so one may still be lower."]}, "run_times": {"this_property": ["Our DFT code, r²SCAN single point with Bader charges (20 atoms, 504 k-points, spin-polarised): 4.0 min on 16 vCPUs (Intel Xeon)."]}}